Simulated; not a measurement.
{"formula": "YSiO2N", "space_group": "C2/c", "property": "surface energy and band edges", "of": {"face": "(0 1 0)", "termination": "4 O, with Y at 0.10 Å, half a plane of Y at 0.20 Å and 2 Si at 0.74 Å beneath it as cut"}, "method": {"name": "r²SCAN on a slab, with HSE06 for the band edges that are marked so", "program": "dft", "known_error": "In our tests on ten faces, ionisation energies were on average 0.4 eV off in HSE06 and 0.8 in r²SCAN, and up to 1.1 and 1.7 too low (MgO), and seven faces' affinities 0.3 and 0.4 eV off on average, and up to 0.9 and 1.2; the surface energy is untested."}, "notes": ["The band edges are the crystal's own, and leave out the face's states in the gap.", "The cut isn't flat, but goes round some atoms.", "The cut breaks 14.1 Y–O (2.23 to 2.70 Å) and 1.6 Y–N (2.42 Å) bonds per nm², for the two new faces together.", "The slab is bare and stoichiometric. A learned potential (PET-OMat) chose its cut and starting positions, from which r²SCAN relaxed it, with its middle held. A reconstruction may have been missed.", "The remaining notes are on the crystal's structure and ground state.", "The gap in r²SCAN is typically 20 to 30% too narrow, by our tests."], "caution": "Some of these results are doubtful; see the notes after them.", "structure": {"cell": {"a": 7.03, "b": 12.197, "c": 18.19, "beta": 90.86}, "sites": [["Y", "4a", 0, 0, 0], ["Y", "4e", 0, 0.0084, 0.25], ["Y", "4e", 0, 0.3186, 0.25], ["Y", "4e", 0, 0.6551, 0.25], ["Y", "8f", 0.0196, 0.3344, 0.5006], ["Si", "8f", 0.0798, 0.1722, 0.6288], ["Si", "8f", 0.205, 0.2106, 0.1211], ["Si", "8f", 0.2161, 0.4562, 0.125], ["O", "8f", 0.1383, 0.1535, 0.1982], ["O", "8f", 0.1435, 0.1555, 0.042], ["O", "8f", 0.1641, 0.4841, 0.7028], ["O", "8f", 0.1663, 0.483, 0.5465], ["O", "8f", 0.1942, 0.1769, 0.708], ["O", "8f", 0.1966, 0.175, 0.5516], ["N", "8f", 0.0421, 0.0524, 0.8732], ["N", "8f", 0.0538, 0.2888, 0.8746], ["N", "8f", 0.0966, 0.3355, 0.123]], "relaxed_in": "r²SCAN", "starting_structure": "a measured one from the Crystallography Open Database", "slab": {"atoms": 180, "thickness_A": 18.3, "surface_cell": {"a": 7.03, "b": 18.19, "gamma": 89.1}}}, "values": {"surface_energy_J_per_m2": 1.48, "ionisation_energy_eV": 5.39, "electron_affinity_eV": 0.61, "ionisation_energy_hse06_eV": 6.02, "electron_affinity_hse06_eV": 0.25, "gap_at_face_eV": 1.95, "filled_surface_states_above_valence_top_eV": 0.7, "empty_surface_states_below_conduction_bottom_eV": 2.13, "tensile_surface_stress_averaged_over_directions_N_per_m": 0.4, "outer_atoms_move_out_from_slab_middle_A": {"O": {"least": -0.15, "greatest": 0.07}}}, "ground_state": {"method": "r²SCAN", "program": "dft", "energy_above_hull_meV_per_atom": 0, "magnetic_order": "none"}, "notes_on_the_results": {"notes": ["The gap at the face isn't converged with thickness: a thinner slab's is at most 1.64 eV."]}, "run_times": {"this_property": ["The learned potential PET-OMat, first guess at the structure, which DFT may not use (60 atoms): 17 s on 4 vCPUs (AMD EPYC).", "The learned potential PET-OMat, screening and relaxations of candidate slabs, 4 runs: from 5.5 min (at most 128 atoms, 1 face) to 23 min (at most 200 atoms, 8 faces) on 16 vCPUs, summing to 50 min.", "r²SCAN relaxation in a fixed cell, 6 runs (3 k-points, cell with vacuum): from 27 s (120 atoms, 6 steps) to 2.0 min (180 atoms, 7 steps) on 16 vCPUs, summing to 6.8 min.", "r²SCAN single point, 9 runs: from 12 s (60 atoms, 24 k-points) to 3.2 min (180 atoms, 6 k-points, cell with vacuum) on 16 vCPUs, summing to 9.7 min.", "r²SCAN single point, 2 runs (60 atoms): 50 s (15 k-points) and 53 s (24 k-points) on 4 vCPUs (Intel Xeon).", "r²SCAN single point with band energies, 5 runs: from 10 s (60 atoms, 9 k-points, bands at 1 k-point) to 4.7 min (240 atoms, 3 k-points, bands at 11 k-points, cell with vacuum) on 16 vCPUs, summing to 10 min.", "HSE06 single point with band energies (60 atoms, 9 k-points, bands at 4 k-points): 76 s on 16 vCPUs (Intel Xeon).", "HSE06 single point, 2 runs (120 atoms, 2 k-points, cell with vacuum): 2.5 to 3.1 min each on 16 vCPUs (Intel Xeon).", "Together these used 23 vCPU-hours.", "These runs were for 3 cuts of its faces together."]}}